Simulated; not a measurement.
{"formula": "CsHf2(AsO4)3", "space_group": "R-3c", "property": "electronic permittivity and Born charges", "method": {"name": "HSE06 perturbation theory, with the ions held, on the structure from r²SCAN", "program": "dft", "known_error": "In our tests of HSE06 on 19 crystals without moments, the electronic permittivity was typically 2% from the measured one, and at worst 35% too low."}, "notes": ["The indices and the reflectance, at normal incidence, hold well below the gap and above the vibrations, and the polarisability is by Clausius and Mossotti's relation. A single permittivity is a mean over directions, and the single index and the reflectance follow from the mean electronic permittivity. The principal indices are listed lowest first, and the birefringence is their spread.", "Tensors have x along a and y in the plane of a and b, and a Born tensor is that of the atom at its site's listed position, with a row for each direction of the field. An element's sites are numbered in the structure's order.", "The structure's stability wasn't tested in HSE06.", "The values leave out spin–orbit coupling.", "The remaining notes are on the crystal's structure and ground state.", "The gap in r²SCAN is typically 20 to 30% too narrow, by our tests."], "values": {"electronic_permittivity": 2.91, "refractive_index": 1.71, "principal_refractive_indices": [1.692, 1.692, 1.736], "birefringence": 0.043, "reflectance_below_the_gap": 0.068, "electronic_polarisability_Å3_per_formula_unit": 27.2, "electronic_permittivity_tensor": [[2.86, 0, 0], [0, 2.86, 0], [0, 0, 3.01]], "born_charges_e": [{"site": "Cs", "mean": 1.35, "tensor": [[1.22, -0.02, 0], [0.02, 1.22, 0], [0, 0, 1.61]]}, {"site": "Hf", "mean": 5.65, "tensor": [[5.39, -0.44, 0], [0.44, 5.39, 0], [0, 0, 6.16]]}, {"site": "As", "mean": 4.04, "tensor": [[4.29, 0, 0], [0, 3.86, -0.56], [0, -0.47, 3.97]]}, {"site": "O1", "mean": -2.16, "tensor": [[-1.37, 0.76, 0.44], [0.79, -3.11, -1.13], [0.47, -1.08, -2.0]]}, {"site": "O2", "mean": -1.97, "tensor": [[-1.44, 0.56, 0.62], [0.42, -2.15, -1.0], [0.5, -0.99, -2.31]]}]}, "structure": {"cell": {"a": 8.869, "c": 25.742}, "sites": [["Cs", "6b", 0, 0, 0], ["Hf", "12c", 0, 0, 0.1514], ["As", "18e", 0.2763, 0, 0.25], ["O", "36f", 0.0317, 0.1993, 0.8964], ["O", "36f", 0.0751, 0.2136, 0.1995]], "relaxed_in": "r²SCAN", "starting_structure": "a calculated one from the Materials Cloud three-dimensional crystals database, as copied in the data set Massive Atomic Diversity"}, "ground_state": {"method": "r²SCAN", "program": "dft", "energy_above_hull_meV_per_atom": 0, "magnetic_order": "none"}, "run_times": {"this_property": ["HSE06 single point (36 atoms, 9 k-points): 43 s on 16 vCPUs (Intel Xeon).", "HSE06 DFPT permittivity and Born charges with their ground state (36 atoms, 9 k-points, further k-points of its own for the field's response): 2.3 min on 32 vCPUs (AMD EPYC).", "Together these used 85 vCPU-minutes."]}}